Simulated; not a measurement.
{"formula": "La2Zn2O5", "space_group": "Pnma", "property": "point defect", "of": {"defect": "interstitial O"}, "method": {"name": "HSE06 supercell at one k-point, with the atoms held where r²SCAN left them after a search in PBEsol, and corrected for its size", "program": "VASP 6.6.1, with our DFT code for the band gap and the permittivities, and pydefect 0.10.1 for the correction", "known_error": "This sort of defect wasn't checked systematically, but donors' levels deeper than 0.1 eV were 0.3 eV from measured ones on average, and anion vacancies' 0.5 eV; it binds localised holes less deeply than our study in r²SCAN, by up to 2 eV in the widest gaps."}, "notes": ["Charges from 0 to −2 were calculated, in a supercell of 144 atoms whose images lie 11.4 Å apart. There, at one mean-value k-point, away from Γ, VASP relaxed nine defect structures with PBEsol, and then, with r²SCAN, the best at each charge that the defect held. A relaxation stops, often at its first step in the second functional, once it is predicted to gain under 4 meV more in the first or 8 meV in the second, and that gain is counted. One that runs out of steps may have up to 50 meV left. The size correction (after Kumagai and Oba) uses a static permittivity of 23 to 27 by axis.", "Only its likeliest places were calculated, so a lower one may have been missed. Only the nearest neighbours are listed, so longer bonds may be left out.", "The remaining notes are on the crystal's structure and ground state.", "The gap of an oxide of Zn, Cd, In or tetravalent Sn in r²SCAN is often half the real one."], "caution": "Some of these results are doubtful; see the notes after them.", "values": {"host_band_gap_eV": 3.4, "stable_charges": [0, -2], "further_charges_may_be_stable": true, "transition_levels": [{"charges": "0/-2", "above_valence_band_eV": 0.35, "below_conduction_band_eV": 3.05}]}, "structure": {"cell": {"a": 5.545, "b": 15.868, "c": 5.682}, "sites": [["La", "8d", 0.0288, 0.1133, 0.4882], ["Zn", "4a", 0, 0, 0], ["Zn", "4c", 0.0439, 0.25, 0.9487], ["O", "4c", 0.399, 0.25, 0.8775], ["O", "8d", 0.0353, 0.6415, 0.9189], ["O", "8d", 0.2143, 0.5174, 0.2878]], "relaxed_in": "r²SCAN", "starting_structure": "a calculated one from the Alexandria database"}, "ground_state": {"method": "r²SCAN", "program": "our DFT code", "energy_above_hull_meV_per_atom": 52, "magnetic_order": "none"}, "notes_on_the_results": {"notes": ["VASP then ran HSE06 on three of the defect's structures and on the perfect cell, with the atoms held. Those are the states that were stable in r²SCAN or might become so, and the hybrid hasn't tested any other charge. The valence-band top is the perfect cell's highest level, moved by r²SCAN's step from its k-point to the true top, and the gap of 3.4 eV is HSE06's by our DFT code.", "As the Fermi level rises through the gap, the defect's charge goes from 0 to −2. (0/−2) lies 0.35 eV above the valence-band top and 3.05 eV below the conduction-band bottom. It takes more than one electron at once (negative U), and there the charge −1 lies 0.27 eV higher by a hydrogen-like estimate. No positive state was found to be stable in the gap.", "Counting from the valence-band top, the study from r²SCAN's energies, in the same gap, has (0/−1) at 0.19 eV; (−1/−2) at 0.21 eV. That study's energy at a charge of −1 isn't plain r²SCAN's, whose self-interaction tends to spread a carrier. The trapped hole's energy is taken from its orbital, as calculated in the same structure without that carrier.", "At a charge of −2, it has 2 Zn at 2.05 to 2.14 Å and 4 La at 2.44 to 3.00 Å. At a charge of 0, it has 1 O at 1.49 Å, and one O atom has moved 0.9 Å away from it.", "At a charge of 0, HSE06 leaves a force of 0.9 eV/Å, net of any in the perfect cell, on an atom, so that state might gain up to some tenths of an eV by relaxing.", "No run was made at a positive charge, since the search stops where PBEsol shows no level of the defect's own for more holes, so such a state isn't ruled out.", "A charge of −1 came out stable in r²SCAN, and here its energy is only an estimate, so the level that skips it may be false.", "HSE06 often makes so wide a gap too narrow, by a few tenths of an eV or, in the widest, by over 2 eV, so levels may lie further from one edge or both than is given, and one just inside the true gap may be missed."]}, "run_times": {"this_property": ["Our DFT code, r²SCAN single point (36 atoms, 18 k-points): 64 s on 4 vCPUs (AMD EPYC 7R43).", "Our DFT code, HSE06 single point (36 atoms, 18 k-points): 6.5 min on 16 vCPUs (AMD EPYC).", "Our DFT code, r²SCAN single point with band energies (36 atoms, 36 k-points, bands at 4 k-points): 33 s on 4 vCPUs (Intel Xeon 6975P-C).", "Our DFT code, r²SCAN DFPT Γ-point phonons, permittivity and Born charges with their ground state (36 atoms, 32 k-points, further k-points of its own for the field's response): 10 s on one H100 GPU.", "pydefect, finite-size charge corrections, 11 runs: 2 to 10 s each on 4 vCPUs, summing to 51 s.", "Its runs, timed or not, include those on the perfect crystal, and the semilocal search for the defect's structures."]}}